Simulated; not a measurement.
{"formula": "Sc10B2Cl15", "space_group": "P-1", "property": "relaxed structure and formation energy", "method": {"name": "r²SCAN", "program": "dft", "known_error": "On oxides and halides in our tests, it missed measured formation enthalpies by 0.07 eV per atom and volumes by 1% on average. Its competing phases and elements may have used any of our builds. Put on one zero, their energies agreed within 0.13 meV per atom in nine of ten, but about one magnetic run in fifty ended in another state."}, "notes": ["A learned potential took the relaxation's first steps, and DFT finished it. No distortion of lower symmetry was looked for, except any that an order of spins or orbitals brings, so the crystal may be unstable against one.", "The hull is built from a list of measured and predicted phases of these elements, in the same method. Most of those were relaxed by a learned potential and then loosely by DFT, which in a few left the potential's cell as it was.", "In our tests the cohesive energies of 22 transition metals missed by 0.4 eV per atom on average, and a compound carries its elements' errors in proportion.", "The states at the Fermi level are averaged over about 0.1 eV.", "A label such as Sc1 counts that element's sites, in the structure's order.", "The formation energy is relative to hcp Sc (ferromagnetic in r²SCAN, unlike the real metal; the moments lower that metal by about 40 meV per Sc atom), α-rhombohedral B and Cl₂ molecules.", "Our list of phases has no other structure of this formula, so none was compared."], "structure": {"cell": {"a": 8.115, "b": 8.894, "c": 9.59, "alpha": 90.85, "beta": 114.64, "gamma": 111.08}, "sites": [["Sc", "2i", 0.1962, 0.5885, 0.7218], ["Sc", "2i", 0.2717, 0.9233, 0.9501], ["Sc", "2i", 0.3221, 0.2542, 0.1797], ["Sc", "2i", 0.4127, 0.9576, 0.6704], ["Sc", "2i", 0.474, 0.2961, 0.901], ["B", "2i", 0.4681, 0.8207, 0.8783], ["Cl", "1a", 0, 0, 0], ["Cl", "2i", 0.0562, 0.3426, 0.2264], ["Cl", "2i", 0.1136, 0.6984, 0.4714], ["Cl", "2i", 0.1699, 0.0579, 0.7031], ["Cl", "2i", 0.2376, 0.4124, 0.9443], ["Cl", "2i", 0.2949, 0.7655, 0.1813], ["Cl", "2i", 0.3607, 0.1154, 0.4152], ["Cl", "2i", 0.4097, 0.4659, 0.6611]], "relaxed_in": "r²SCAN", "before_relaxation": {"source": "a guess, made by putting other elements into another crystal's structure, and relaxing or resizing it with learned potentials", "space_group": "P-1", "cell": {"a": 8.131, "b": 8.86, "c": 9.595, "alpha": 90.79, "beta": 114.73, "gamma": 110.94}, "sites": [["Sc", "2i", 0.1984, 0.5884, 0.7228], ["Sc", "2i", 0.2694, 0.9222, 0.9495], ["Sc", "2i", 0.3246, 0.256, 0.1796], ["Sc", "2i", 0.412, 0.9558, 0.6685], ["Sc", "2i", 0.474, 0.3038, 0.9032], ["B", "2i", 0.4683, 0.8216, 0.8795], ["Cl", "1a", 0, 0, 0], ["Cl", "2i", 0.0557, 0.3419, 0.2259], ["Cl", "2i", 0.1136, 0.6971, 0.4697], ["Cl", "2i", 0.1729, 0.0599, 0.7042], ["Cl", "2i", 0.2307, 0.4103, 0.943], ["Cl", "2i", 0.2988, 0.7653, 0.1814], ["Cl", "2i", 0.3587, 0.1147, 0.4151], ["Cl", "2i", 0.4088, 0.4635, 0.6584]]}}, "values": {"formation_energy_eV_per_atom": -2.045, "energy_above_hull_meV_per_atom": 0, "cohesive_energy_eV_per_atom": 4.72, "band_gap_eV": 0.0, "states_at_fermi_level_per_eV_per_atom": 0.35, "unenhanced_sommerfeld_coefficient_mJ_per_K2_per_mol_of_atoms": 0.82, "density_g_per_cm3": 2.89, "volume_Å3_per_atom": 21.33, "magnetic_order": "none", "dimensions_of_bonding": 3, "is_polar": false, "nearest_neighbours_Å": {"Sc–B": 2.29, "Sc–Cl": 2.52}, "neighbours": {"Sc1": "1 B at 2.29 Å and 5 Cl at 2.52 to 2.76 Å [ScBCl₅ octahedron, angles 83 to 97°]", "Sc2": "2 B at 2.41 and 2.43 Å, 4 Cl at 2.62 to 2.74 Å and 7 Sc at 3.14 to 3.44 Å [ScB₂Cl₄ octahedron, angles 80 to 99°]", "Sc3, Sc4 and Sc5": "1 B at 2.29 to 2.32 Å, 5 Cl at 2.53 to 2.79 Å and 4 Sc at 3.26 to 3.44 Å [ScBCl₅ octahedron, angles 81 to 99°]", "B": "6 Sc at 2.29 to 2.43 Å", "Cl1 and Cl5": "4 Sc at 2.61 to 2.74 Å", "Cl2, Cl3 and Cl7": "3 Sc at 2.52 to 2.79 Å", "Cl4 and Cl6": "3 Sc at 2.53 to 2.63 Å", "Cl8": "3 Sc (1 at 2.55, 1 at 2.59 and 1 at 2.74 Å)"}, "lowest_mixture_of_other_formulas": [{"formula": "Sc4BCl6", "space_group": "Pbam", "share_of_atoms": 0.815, "formation_energy_eV_per_atom": -2.038, "structure_is_from": "the Materials Project"}, {"formula": "Sc2Cl3", "space_group": "Pbam", "share_of_atoms": 0.185, "formation_energy_eV_per_atom": -2.037, "structure_is_from": "our own calculations"}], "energy_above_that_mixture_meV_per_atom": -8}, "notes_on_the_results": {"notes": ["Through its 4 to 5 Cl, each Sc shares edges with 1 to 4 Sc, and corners with 4 to 8 Sc (Sc–Cl–Sc 78 to 180°). That count leaves out B.", "The relaxed crystal is itself among the listed phases, one built by analogy with a form of Tb₁₀B₂Br₁₅.", "No lower state came from starting with parallel or opposed spins. The first, coarse run had moments, which died in the relaxation."]}, "run_times": {"relaxation_and_ground_state": ["The learned potential PET-MAD, first guess at the structure, which DFT may not use (27 atoms): 10 s on 4 vCPUs (AMD EPYC).", "r²SCAN single point, 18 runs: from 10 s (27 atoms, 36 k-points, light settings) to 2.0 min (27 atoms, 36 k-points, spin-polarised, light settings) on 16 vCPUs, summing to 14 min.", "r²SCAN relaxation, 2 runs (27 atoms, 80 k-points, spin-polarised, 7 steps): 2.7 to 3.2 min each on 16 vCPUs (Intel Xeon).", "r²SCAN single point with band energies (27 atoms, 80 k-points, bands at 245 k-points): 73 s on 16 vCPUs (Intel Xeon).", "Together these used 5.7 vCPU-hours."]}}